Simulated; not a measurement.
{"formula": "Y4CuAu3", "space_group": "Pmm2", "property": "Mössbauer parameters", "of": {"nucleus": "197Au"}, "method": {"name": "r²SCAN", "program": "dft", "known_error": "Those of linear gold(I) were 11 to 38% too small, and those of square-planar gold(III) up to 1.9 mm/s off, most of all where the measured one is near zero."}, "notes": ["Spin–orbit coupling is left out, which can move the gradients at and beside Au. In our tests it moved some heavy elements' by next to nothing, and Bi's in Bi₂Se₃ by over half.", "The line was fitted to shifts from −1.47 to +2.45 mm/s, so one outside that range may be further off."], "values": {"sites": {"Au1": {"isomer_shift_mm_per_s": null, "quadrupole_splitting_mm_per_s": 2.73, "Vzz_1e21_V_per_m2": 24.4, "asymmetry": 0.58, "Vzz_axis": "along a"}, "Au2": {"isomer_shift_mm_per_s": null, "quadrupole_splitting_mm_per_s": 2.32, "Vzz_1e21_V_per_m2": 21.9, "asymmetry": 0.01, "Vzz_axis": "along a"}, "Au3": {"isomer_shift_mm_per_s": null, "quadrupole_splitting_mm_per_s": 2.24, "Vzz_1e21_V_per_m2": 21.0, "asymmetry": 0.15, "Vzz_axis": "along a"}}}, "structure": {"cell": {"a": 3.737, "b": 4.603, "c": 10.835}, "sites": [["Y", "1a", 0, 0, 0], ["Y", "1b", 0, 0.5, 0.2827], ["Y", "1c", 0.5, 0, 0.508], ["Y", "1d", 0.5, 0.5, 0.7793], ["Cu", "1a", 0, 0, 0.7217], ["Au", "1b", 0, 0.5, 0.5647], ["Au", "1c", 0.5, 0, 0.2306], ["Au", "1d", 0.5, 0.5, 0.0549]], "relaxed_in": "r²SCAN", "starting_structure": "a calculated one from the Alexandria database"}, "ground_state": {"method": "r²SCAN", "program": "dft", "energy_above_hull_meV_per_atom": 5, "magnetic_order": "none"}, "notes_on_the_results": {"notes": ["The parameters are for atoms at rest. Velocities are for the γ ray of 77.3 keV. The splitting has the sign of eQVzz, for the ground level's tabulated quadrupole moment Q of +547 mb (Stone, IAEA, INDC(NDS)-0833, 2021). A site's number counts its element's sites in the structure's order.", "At Au1 the isomer shift comes out as +6.87 mm/s.", "At Au2 the isomer shift comes out as +6.63 mm/s.", "At Au3 the isomer shift comes out as +6.67 mm/s.", "By Löwdin's projections in the DFT code, Au1's d orbitals hold 9.56 electrons, and dxy + dx²−y² − (dxz + dyz)/2 − dz² is −0.02, with z along the axis of Vzz; Au2's d orbitals hold 9.57 electrons, and dxy + dx²−y² − (dxz + dyz)/2 − dz² is −0.03, with z along the axis of Vzz; Au3's d orbitals hold 9.57 electrons, and dxy + dx²−y² − (dxz + dyz)/2 − dz² is −0.03, with z along the axis of Vzz. These counts move charge from anions to cations, so they compare only between sites with like neighbours, and to about 0.03 electron. A positive imbalance makes Vzz more positive, but uneven p orbitals, which aren't counted, often outweigh it.", "The isomer shift is against a source in Pt, from the density at the nucleus by a straight line that is fitted to the measured shifts of 12 sites. It misses those by nearly a fifth of their range, so the shift isn't given as a value."]}, "run_times": {"this_property": ["r²SCAN single point with electric field gradients (8 atoms, 2,080 k-points): 5.0 min on 4 vCPUs (Intel Xeon).", "r²SCAN single point with electric field gradients on a coarser k-mesh as a check (8 atoms, 960 k-points): 2.4 min on 4 vCPUs (Intel Xeon).", "r²SCAN single point (8 atoms, 480 k-points): 65 s on 4 vCPUs (AMD EPYC).", "Together these used 34 vCPU-minutes."]}}